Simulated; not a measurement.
{"formula": "Be2InO2(PO4)", "space_group": "C2/c", "property": "orbital make-up of the electronic states", "method": {"name": "r²SCAN, with Löwdin's projections of the states", "program": "our DFT code", "known_error": "In our tests on 61 crystals, our DFT code and VASP agreed within 0.05 eV on a centre and 1 point on a share nine times in ten, but another choice of orbitals often changes a share by 10 to 60% of itself, and typically moves a centre by 0.1 eV, or by 0.3 for an early metal's d and 0.7 for a metal's p."}, "notes": ["Our DFT code projects the states on free atoms' orbitals, made orthogonal by Löwdin's method, and our own script averages over energy, so counts and shares are approximate.", "A shell's centre is the mean energy of the middle 80% of its filled states, over all its element's atoms, and its marks are the means around their 10% and 90% points. Its count includes its share of the bonds, so a formally empty shell has one too.", "What a shell has below the lowest energy that is counted, as in the 2s bands of N, O and F, is left out, so its count can be short.", "Energies are from the valence-band top, and states are counted down to −12 eV, or −17 for In 5s. A shell may have gaps between its marks, so its centre is a mean and needn't be a level. Weight in a distant band can pull a mark far out, and the centre too.", "The shares of the highest filled and the lowest empty state are means over any states that are degenerate with them. Those within 0.3 eV can differ, since a flatter band nearby can outweigh that state.", "The rest of the states lies in shells that aren't named, such as most elements' outer s, or in no orbital, as between the atoms.", "These states are calculated without spin–orbit coupling, which would split In 5p.", "The remaining notes are on the crystal's structure and ground state.", "The gap in r²SCAN is typically 20 to 30% too narrow, by our tests."], "structure": {"cell": {"a": 9.49, "b": 10.426, "c": 4.966, "beta": 114.64}, "sites": [["Be", "8f", 0.2259, 0.0786, 0.3629], ["In", "4e", 0, 0.8934, 0.25], ["P", "4e", 0, 0.299, 0.25], ["O", "8f", 0.1015, 0.3738, 0.522], ["O", "8f", 0.1064, 0.2099, 0.1581], ["O", "8f", 0.1635, 0.0289, 0.5988]], "relaxed_in": "r²SCAN", "starting_structure": "a calculated one from the Alexandria database"}, "values": {"filled_shells": {"In 5s": {"electrons_per_atom": 0.5, "centre_eV": -4.89, "lower_mark_eV": -6.6, "upper_mark_eV": -2.3}, "In 5p": {"electrons_per_atom": 0.7, "centre_eV": -3.32, "lower_mark_eV": -5.9, "upper_mark_eV": -1.3}, "P 3p": {"electrons_per_atom": 1.1, "centre_eV": -5.44, "lower_mark_eV": -6.5, "upper_mark_eV": -2.7}, "O 2p": {"electrons_per_atom": 5.0, "centre_eV": -2.73, "lower_mark_eV": -6.2, "upper_mark_eV": -0.6}}, "shares_within_0.3_eV_of_the_valence_band_top_percent": {"O 2p": 96, "the rest": 3}, "shares_within_0.3_eV_of_the_conduction_band_bottom_percent": {"In 5s": 43, "O 2p": 16, "In 5p": 6, "the rest": 34}, "shares_of_the_highest_filled_state_percent": {"O 2p": 96, "the rest": 4}, "shares_of_the_lowest_empty_state_percent": {"In 5s": 45, "O 2p": 14, "In 5p": 5, "the rest": 37}}, "ground_state": {"method": "r²SCAN", "program": "our DFT code", "energy_above_hull_meV_per_atom": 81, "magnetic_order": "none"}, "run_times": {"this_property": ["Our DFT code, r²SCAN single point with density of states (20 atoms, 96 k-points, 972-point k-mesh for the density of states): 46 s on 16 vCPUs (Intel Xeon)."]}}